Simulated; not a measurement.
{"subject": "a clean grain boundary", "material": "Al (fcc)", "boundary": "Σ3 (77-5)/(-1 -1 11)[1-10] asymmetric tilt boundary", "method": "Plane-wave PAW DFT in our DFT code, at 0 K, without vibrations or spin–orbit coupling. The cell is a periodic bicrystal of 77 atoms, with two equivalent boundaries about 14 Å apart. r²SCAN relaxed its atoms (to 0.01 eV/Å, from a shaken start in place of the program's test for saddles) and its third vector, with the other two held at r²SCAN's bulk lattice. The boundary's energy is the bicrystal's excess over the perfect crystal, on the same k-points in the plane. The work of separation is the energy to part one boundary into two faces in the same repeat, so it has no plastic work and no larger reconstruction. The faces are as the cut leaves them, and may keep part of the boundary. r²SCAN relaxed the faces on a coarser mesh, and their energy is on the bicrystal's. The values in PBEsol and RPBE are single points on r²SCAN's structures, scaled evenly to each method's own bulk volume. The bicrystal's mesh has 336 k-points, a Gaussian smearing of 0.15 eV is extrapolated to none, and the smooth cutoff's middle is 450 eV in r²SCAN, 450 eV in PBEsol and 450 eV in RPBE. The search for lower electronic states was on for these energies.", "search": "Potentials only proposed the structures. 909 trials, many with annealing, varied the grains' slide and the boundary's number of atoms, in repeats of up to 2 coincidence cells. Most ran on the learned potential NEP89, and the learned potential PET-MAD ranked the best. The first two searches, which were independent, ended on the same energy. r²SCAN relaxed 5 candidates, and this is the lowest that ended soundly, or the simplest within 0.003 J/m² plus 0.7% of it. The cut is the weakest that the potential found among 55 flat and wavy ones, with the two weakest compared in r²SCAN.", "lab_check": "This sort missed its lab check, of clean boundaries in metals. The median of three of our higher-energy boundaries stood for a polycrystal. The energies were measured hot, and ours are at 0 K. Works of separation are unchecked.", "our_tests": "These are of samples from all our crystals. Of 62 boundaries searched again, about three times as long and from other seeds, 4 fell by 3 to 5% in energy and no other by over 1%. In 30, grains 1.7 times as thick changed the energy by 1.3% on average (at most 6.5%), and the excess volume by 0.03 Å (10% of its mean). Relaxing 13 again, with no symmetry and the program's own tolerances and test for saddles, left 12 within 0.5%, while one grain of the other transformed. On six, VASP's r²SCAN was within 3% of our DFT code's in the work of separation, and in the energy within 4%, or 0.003 J/m² for a twin of 0.02.", "geometry": {"disorientation_deg": 60.0, "lower_grain's_directions": {"x": "[1-10]", "y": "[-5 -5 -14]"}, "r²SCAN_lattice_constants_A": [3.995, 3.995, 3.995], "in_series": ["the misorientation of the (111) twin, on other planes through [1-10], at 62.1° (the plane's inclination to (111))"]}, "boundary_energy_J_m2": {"r²SCAN": 0.5, "PBEsol": 0.403, "RPBE": 0.359}, "work_of_separation_J_m2": {"r²SCAN": 1.62, "PBEsol": 1.78, "RPBE": 1.35}, "agreement": "The methods agree on the sign of the boundary's energy, and span 28% of r²SCAN's value. The methods agree on the sign of the work of separation, and span 27% of r²SCAN's value.", "r²SCAN_plain_faces": {"about": "r²SCAN relaxed the perfect crystal's slab, 14 Å thick or more and in its smallest repeat, at the flat cut on this plane that the potential found weakest. Where the grains' planes differ, it's the mean of their two slabs. The work to those faces is the work of that cleaving less the boundary's energy.", "work_of_cleaving_the_perfect_crystal_J_m2": 2.1, "work_of_separation_to_those_faces_J_m2": 1.6}, "r²SCAN_form": {"about": "A bond joins atoms within 3.41 Å. An atom is disturbed if its nearest shells, of twelve or more atoms, lie, as a root mean square, over a tenth of the shortest bond from their places in either grain. A hole's radius is the distance from its middle to the nearest nucleus. Counts are for one boundary.", "excess_volume_A3_per_A2": 0.29, "repeat_in_coincidence_cells": 1, "repeat's_area_A2": 44.2, "the_boundary's_plane_is": "no mirror or glide plane", "disturbed_atoms_per_nm2": 27.1, "net_bonds_missing_per_nm2": 6.8, "bonds_cut_in_separation_per_nm2": 42.9, "shortest_distances_A": {"bicrystal": {"Al–Al": 2.7}, "bulk": {"Al–Al": 2.82}}, "roomiest_hole's_radius_A": {"bicrystal": 2.13, "bulk": 2.0}}, "r²SCAN_sites": {"about": "The 12 most disturbed of the boundary's unlike sites, and then the bulk's.", "columns": ["element", "height_over_the_boundary_A", "in_each_repeat", "bonds", "shortest_bond_A", "mean_bond_A", "voronoi_volume_A3"], "rows": [["Al", -0.17, 1, 14, 2.81, 3.03, 18.1], ["Al", 0.77, 1, 11, 2.7, 2.8, 16.0], ["Al", -0.45, 1, 11, 2.74, 2.82, 16.6], ["Al", 0.88, 1, 11, 2.73, 2.83, 16.8], ["Al", 1.85, 1, 11, 2.71, 2.78, 15.9], ["Al", -1.52, 1, 11, 2.73, 2.82, 16.5], ["Al", 2.01, 1, 11, 2.73, 2.83, 16.6], ["Al", -0.26, 1, 11, 2.71, 2.77, 15.6], ["Al", -1.38, 1, 13, 2.82, 2.99, 18.0], ["Al", -1.27, 1, 11, 2.7, 2.8, 16.0], ["Al", -2.26, 1, 11, 2.73, 2.82, 16.4], ["Al", 1.1, 1, 12, 2.75, 2.92, 17.4], ["Al", "bulk", null, 12, 2.82, 2.82, 15.9]]}, "r²SCAN_other_forms": [{"repeat_in_coincidence_cells": 1, "boundary_energy_J_m2": 0.505, "excess_volume_A3_per_A2": 0.26}, {"repeat_in_coincidence_cells": 1, "boundary_energy_J_m2": 0.525, "excess_volume_A3_per_A2": 0.28}], "r²SCAN_structure": {"about": "The relaxed bicrystal, in Cartesian Å. One boundary lies at z = 14.15, and the other at about 1.", "cell": [[2.825, 0.0, 0.0], [-1.412, 15.663, 0.0], [-1.412, 1.798, 28.309]], "atoms": ["Al 1.41 0.70 0.89", "Al 1.41 5.68 0.98", "Al 0.00 3.19 1.17", "Al 1.41 14.19 1.99", "Al 1.41 9.16 2.10", "Al 0.00 11.66 2.24", "Al 0.00 6.87 2.98", "Al 1.41 4.32 3.34", "Al 0.00 1.85 3.56", "Al 0.00 15.20 4.09", "Al 1.41 12.73 4.39", "Al 0.00 10.26 4.62", "Al 1.41 7.93 5.10", "Al 0.00 5.48 5.46", "Al 1.41 3.05 5.80", "Al 0.00 0.66 6.21", "Al 0.00 13.86 6.54", "Al 1.41 11.44 6.87", "Al 0.00 9.04 7.26", "Al 1.41 6.62 7.61", "Al 0.00 4.23 8.01", "Al 1.41 1.80 8.34", "Al -1.41 15.00 8.67", "Al 0.00 12.61 9.07", "Al 1.41 10.18 9.42", "Al 0.00 7.74 9.77", "Al 1.41 5.40 10.25", "Al 0.00 2.94 10.48", "Al 0.00 16.13 10.78", "Al -1.41 13.81 11.31", "Al 0.00 11.34 11.54", "Al 1.41 8.79 11.89", "Al 1.41 4.01 12.63", "Al 0.00 6.51 12.78", "Al 0.00 1.47 12.88", "Al -1.41 12.48 13.71", "Al 0.00 9.99 13.90", "Al 0.00 14.96 13.98", "Al 1.41 2.53 14.93", "Al 1.41 5.30 15.04", "Al 1.41 8.03 15.26", "Al -1.41 10.94 16.00", "Al -1.41 13.69 16.17", "Al -1.41 16.41 16.44", "Al 0.00 3.69 16.96", "Al 0.00 6.45 17.20", "Al 0.00 9.19 17.59", "Al 0.00 12.07 18.07", "Al 0.00 14.84 18.34", "Al 1.41 1.95 18.66", "Al 1.41 4.81 19.08", "Al -1.41 7.58 19.41", "Al -1.41 10.37 19.79", "Al -1.41 13.21 20.19", "Al -1.41 15.99 20.51", "Al 0.00 3.12 20.84", "Al 0.00 5.94 21.23", "Al 0.00 8.73 21.59", "Al 0.00 11.53 21.95", "Al 0.00 14.35 22.35", "Al 1.41 1.47 22.67", "Al 1.41 4.25 22.99", "Al -1.41 7.09 23.40", "Al -1.41 9.89 23.77", "Al -1.41 12.66 24.11", "Al -1.41 15.51 24.53", "Al 0.00 2.62 24.84", "Al 0.00 5.39 25.11", "Al 0.00 8.27 25.59", "Al 0.00 11.01 25.98", "Al 0.00 13.77 26.22", "Al 0.00 16.72 26.75", "Al -1.41 3.77 27.01", "Al -1.41 6.52 27.18", "Al -1.41 9.43 27.93", "Al -1.41 12.16 28.14", "Al -1.41 14.93 28.25"]}, "run_times": ["search for the boundary's low forms, on the learned potential NEP89 (in LAMMPS) and the learned potential PET-MAD, 2 runs: 313 to 395 s each on 16 vCPUs (Intel Xeon).", "r²SCAN relaxation of the bulk, in our DFT code (1 atoms): 8 s on 16 vCPUs (AMD EPYC).", "r²SCAN relaxation of one form of the boundary, with single points of it and of the perfect crystal, in our DFT code, 4 runs (77 to 81 atoms): 171 to 947 s each on 16 vCPUs (AMD EPYC, AMD EPYC 9755, Intel Xeon).", "r²SCAN relaxation of one form of the boundary, with single points of it and of the perfect crystal, in our DFT code (156 atoms): 115 s on 32 vCPUs (AMD EPYC).", "r²SCAN single points of the bicrystal and the perfect crystal, in our DFT code, in which at least one calculation stopped for want of memory, 2 runs: 842 to 898 s each on 16 vCPUs (Intel Xeon).", "r²SCAN single points of the bicrystal and the perfect crystal, in our DFT code (77 atoms): 1,298 s on 32 vCPUs (AMD EPYC 9755).", "search for the weakest cut, on the learned potential PET-MAD (77 atoms): 96 s on 16 vCPUs (AMD EPYC).", "r²SCAN relaxation and single point of the cleaved cell, in our DFT code, 4 runs (39 to 77 atoms): 70 to 787 s each on 16 vCPUs (AMD EPYC, AMD EPYC 9755).", "PBEsol relaxation of the bulk, in our DFT code (1 atoms): 8 s on 16 vCPUs (AMD EPYC).", "PBEsol single points of the bicrystal and the perfect crystal, in our DFT code, in which at least one calculation stopped for want of memory: 400 s on 16 vCPUs (Intel Xeon 6975P-C).", "PBEsol single points of the bicrystal and the perfect crystal, in our DFT code (77 atoms): 46 s on one H100.", "PBEsol single point of the cleaved cell, in our DFT code (77 atoms): 427 s on 16 vCPUs (AMD EPYC 9755).", "RPBE relaxation of the bulk, in our DFT code (1 atoms): 9 s on 16 vCPUs (AMD EPYC).", "RPBE single points of the bicrystal and the perfect crystal, in our DFT code, in which at least one calculation stopped for want of memory: 211 s on 16 vCPUs (AMD EPYC).", "RPBE single points of the bicrystal and the perfect crystal, in our DFT code (77 atoms): 50 s on one H100.", "RPBE single point of the cleaved cell, in our DFT code (77 atoms): 325 s on 16 vCPUs (Intel Xeon).", "r²SCAN single points of the bicrystal and the perfect crystal, in our DFT code (41 atoms): 758 s on 16 vCPUs (Intel Xeon 6975P-C).", "r²SCAN single points of the bicrystal and the perfect crystal, in our DFT code (77 atoms): 69 s on one H100.", "search for the perfect crystal's weakest flat cut, on the learned potential PET-MAD (39 atoms): 38 s on 8 vCPUs (AMD EPYC)."]}